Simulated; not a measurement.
{"formula": "CeSe4Cl6", "space_group": "P-1", "property": "orbital make-up of the electronic states", "method": {"name": "r²SCAN+rVV10, with Löwdin's projections of the states", "program": "our DFT code", "known_error": "In our tests on 61 crystals, our DFT code and VASP agreed within 0.05 eV on a centre and 1 point on a share nine times in ten, but another choice of orbitals often changes a share by 10 to 60% of itself, and typically moves a centre by 0.1 eV, or by 0.3 for an early metal's d and 0.7 for a metal's p."}, "notes": ["Our DFT code projects the states on free atoms' orbitals, made orthogonal by Löwdin's method, and our own script averages over energy, so counts and shares are approximate.", "A shell's centre is the mean energy of the middle 80% of its filled states, over all its element's atoms, and its marks are the means around their 10% and 90% points. Its count includes its share of the bonds, so a formally empty shell has one too.", "Energies are from the valence-band top, and states are counted down to −12 eV, or −17 for Ce 5d, Se 4p and Cl 3p. A shell may have gaps between its marks, so its centre is a mean and needn't be a level. Weight in a distant band can pull a mark far out, and the centre too.", "The shares of the highest filled and the lowest empty state are means over any states that are degenerate with them. Those within 0.3 eV can differ, since a flatter band nearby can outweigh that state.", "The rest of the states lies in shells that aren't named, such as most elements' outer s, or in no orbital, as between the atoms. Most metals' empty p shells aren't projected on, so their neighbours' counts and shares take in part of that weight.", "The d shell of Ce is wide enough to take in part of the neighbours' states, so its weight in the filled states can be too high.", "These states are calculated without spin–orbit coupling, which would split Ce 4f and Se 4p."], "caution": "The crystal's structure or ground state is in some doubt; see the notes after the results.", "structure": {"cell": {"a": 7.242, "b": 7.302, "c": 8.103, "alpha": 60.79, "beta": 83, "gamma": 60.57}, "sites": [["Ce", "1a", 0, 0, 0], ["Se", "2i", 0.3409, 0.239, 0.3036], ["Se", "2i", 0.3776, 0.8613, 0.5039], ["Cl", "2i", 0.0264, 0.7824, 0.8068], ["Cl", "2i", 0.1301, 0.268, 0.7338], ["Cl", "2i", 0.4082, 0.6696, 0.1571]], "relaxed_in": "r²SCAN+rVV10", "starting_structure": "a calculated one from the Alexandria database"}, "values": {"filled_shells": {"Ce 5d": {"electrons_per_atom": 2.0, "centre_eV": null, "lower_mark_eV": null, "upper_mark_eV": -1.1}, "Ce 4f": {"electrons_per_atom": 1.0, "centre_eV": -0.85, "lower_mark_eV": -1.5, "upper_mark_eV": -0.4}, "Se 4p": {"electrons_per_atom": 3.7, "centre_eV": null, "lower_mark_eV": null, "upper_mark_eV": -0.3}, "Cl 3p": {"electrons_per_atom": 5.4, "centre_eV": -1.27, "lower_mark_eV": -2.5, "upper_mark_eV": -0.4}}, "shares_within_0.3_eV_of_the_valence_band_top_percent": {"Cl 3p": 50, "Se 4p": 46, "Ce 4f": 2, "Ce 5d": 1, "the rest": 2}, "shares_within_0.3_eV_of_the_conduction_band_bottom_percent": {"Ce 4f": 78, "Se 4p": 18, "Cl 3p": 4}, "shares_of_the_highest_filled_state_percent": {"Se 4p": 53, "Cl 3p": 41, "Ce 4f": 4, "the rest": 2}, "shares_of_the_lowest_empty_state_percent": {"Ce 4f": 53, "Se 4p": 45, "Cl 3p": 2, "the rest": 1}}, "ground_state": {"method": "r²SCAN+rVV10", "program": "our DFT code", "energy_above_hull_meV_per_atom": 30, "magnetic_order": "none"}, "notes_on_the_results": {"notes": ["Part of Ce 5d lies far down, among the s bands, which pull its lower mark down to −13.7 eV, and can pull its centre too, which comes out at −3.76 eV, so neither is given as a value.", "Part of Se 4p lies far down, among the s bands, which pull its lower mark down to −7.9 eV, and can pull its centre too, which comes out at −2.82 eV, so neither is given as a value.", "The remaining notes are on the crystal's structure and ground state.", "The crystal's relaxation moved far from the starting structure.", "In our tests on crystals of molecules, so narrow a gap in r²SCAN+rVV10 was typically 25 to 40% narrower than HSE06's, which may itself be too narrow."]}, "run_times": {"this_property": ["Our DFT code, r²SCAN+rVV10 single point with density of states (11 atoms, 4×4×4 k-mesh, 648-point k-mesh for the density of states): 41 s on 16 vCPUs (AMD EPYC)."]}}